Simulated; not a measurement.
{"material": "CoSn₂ with Pb on 5 of 16 Sn sites", "family": "alloyed compounds of solder joints and wire bonds", "design": {"compound": "CoSn2", "pad_additive": "none", "pad_percent": 10, "solder_additive": "Pb", "solder_percent": 30}, "method": "r²SCAN with PAW at 550 eV and 0.25 eV of Methfessel–Paxton smearing, on a k-mesh that stands for a block about 54 Å wide (80 Å for cells of up to eight atoms). The cell and atoms are relaxed within their starting symmetry, from a measured structure or a listed one that a learned potential may have relaxed. Additives sit where the learned potential PET-MAD, by relaxing candidates, finds them lowest. The elements and rivals were relaxed beforehand in the same way. Where a crystal has no moments and its bands overlap by under 0.4 eV, its gap is given too, in r²SCAN and HSE06, without spin–orbit coupling.", "check_against_measurements": {"summary": "For plain compounds the change of volume passed its check against diffraction, where differences between two missed by 1.6 percentage points (root mean square, 106 crystals), or 2.1 for those of Fe and Co (19). So did an additive's effect on it in alloys without Fe or Co, missing by 0.8 in 10 series. The heat was compared with calorimetry on 52 crystals, and on 11 additions, whose effects it missed by 3.7 kJ for each mole of atoms, against a bar of 2.5, and the energy above rivals is unchecked.", "properties": {"change of volume": {"bar": "missed, with an error in an additive's effect of 1.01 percentage points in alloys with Fe or Co, the only ones that missed, against a bar of 1 and 1.7 for predicting no change", "least_change_taken_as_resolved": "2.2 percentage points"}, "heat of reaction": {"bar": "missed, with an error in a change of 11 kJ for each mole of atoms, against a bar of 8 and 27 for predicting no change", "least_change_taken_as_resolved": "11.1 kJ/mol of atoms"}}}, "no_result": "The electrons did not reach self-consistency.", "run_times": ["search of arrangements with the learned potential PET-MAD (24 atoms): 57 s on 16 vCPUs (AMD EPYC).", "a step, with no result: 1,114 s on 16 vCPUs (AMD EPYC)."]}